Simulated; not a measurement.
{"formula": "CdInPS", "space_group": "R3m", "property": "point defect", "of": {"defect": "Mn on In's site"}, "method": {"name": "r²SCAN+rVV10 supercell at one k-point, searched from several starting structures in PBEsol, corrected for its size, and set against HSE06's band edges", "program": "VASP 6.6.1, with our DFT code for the band edges and the permittivity, and pydefect 0.10.1 for the correction", "known_error": "Twenty-nine levels of Ti to Cu, nearly all in tetrahedral semiconductors, were 0.2 eV from measured ones on average, but both in gaps of over 3.5 eV were 0.8 too high; formation energies were 0.5 eV off for Schottky and Frenkel pairs, nearly all in halides, and a like calculation of neutral oxygen vacancies was 0.8 eV off."}, "notes": ["Charges from +4 to −4 were calculated, in a supercell of 48 atoms whose images lie 11.0 Å apart. There, at one mean-value k-point, away from Γ, VASP relaxed 50 defect structures with PBEsol, and then, with r²SCAN+rVV10, the best at each charge that the defect held. A relaxation stops, often at its first step in the second functional, once it is predicted to gain under 4 meV more in the first or 8 meV in the second, and that gain is counted. One that runs out of steps may have up to 50 meV left. The size correction (after Kumagai and Oba) uses a static permittivity of 10.6 to 10.8 by axis.", "The remaining notes are on the crystal's structure and ground state.", "The gap in r²SCAN+rVV10 is typically 20 to 30% too narrow, by our tests."], "caution": "Some of these results are doubtful; see the notes after them.", "structure": {"cell": {"a": 4.148, "c": 20.371}, "sites": [["Cd", "3a", 0, 0, 0], ["In", "3a", 0, 0, 0.4966], ["P", "3a", 0, 0, 0.1242], ["S", "3a", 0, 0, 0.6208]], "relaxed_in": "r²SCAN+rVV10", "starting_structure": "a calculated one, made by putting other elements into a structure from the Materials Project or the Crystallography Open Database and relaxing it with the learned potential PET-OMat"}, "values": {"host_band_gap_eV": 1.58, "stable_charges": [0, -1], "further_charges_may_be_stable": true, "transition_levels": [{"charges": "0/-1", "above_valence_band_eV": 0.7, "below_conduction_band_eV": 0.88}], "formation_energy_with_fermi_level_at_valence_band_top_eV": {"+1": 1.33, "0": 1.23, "-1": 1.93}, "formation_energy_with_fermi_level_in_mid_gap_eV": 1.14, "growth_for_these_energies": {"favours_the_defect": "most", "chemical_potentials_from_elements_at_0_K_eV": {"Mn": -0.64, "In": -0.15}, "in_equilibrium_with": ["the phases into which the crystal would decompose, in its place", "solid InP from the Materials Project", "solid MnP from the Materials Project"]}, "unpaired_electrons": {"0": 4, "-1": 5}, "capture_of_a_carrier": {"charge_before": 0, "captures": "electron", "zero_phonon_line_eV": 0.88, "relaxation_energy_eV": null, "mean_phonon_energy_meV": null, "huang_rhys_factor": null, "classical_barrier_to_nonradiative_capture_eV": null, "emission_peak_if_radiative_eV": null, "emission_width_at_300_K_eV": null}}, "ground_state": {"method": "r²SCAN+rVV10", "program": "our DFT code", "energy_above_hull_meV_per_atom": 12, "magnetic_order": "none"}, "notes_on_the_results": {"notes": ["Aligned by the mean electrostatic potential, HSE06's valence-band top lies 0.25 eV below r²SCAN+rVV10's, and its conduction-band bottom 0.19 eV above r²SCAN+rVV10's, whose gap is 1.14 eV with the supercell's settings. Unless it is said below, a deep level stays put while those edges move, so its depth changes by that edge's shift.", "No positive state was found to be stable in the gap (though the crossing (+1/0) lies only 0.10 eV inside the valence band).", "At a charge of 0, with four unpaired electrons and 91% of the atoms' spin on one Mn, it has 1 S at 2.33 Å and 3 P at 2.37 Å, where In had 3 P at 2.52 Å and 1 S at 2.53 Å. At a charge of −1, with five unpaired electrons and 95% of the atoms' spin on one Mn, it has 1 S at 2.38 Å and 3 P at 2.42 Å, where In had 3 P at 2.52 Å and 1 S at 2.53 Å.", "These energies put the crystal 12 meV per atom above its competing phases of other formulas, which is within the functional's error, so it is taken as level with them, which narrows the chemical potentials' range or fixes them.", "At a charge of 0 the defect can capture an electron from the conduction-band bottom, which frees 0.88 eV. The energy that the atoms then give to phonons is too sensitive to the small forces that were left on the initial structure, so it isn't given, and nor is what follows from it. Any error in HSE06's gap passes into these energies. Transitions within Mn's own d or f shells weren't calculated.", "Where Mn has a partly filled d or f shell, its levels are less sure, since r²SCAN misplaces such a shell. At a charge of +1 the defect misses being stable only because an empty level with a wide orbital is taken to move with the valence-band top. If that level is really the defect's own, the defect may turn positive in the gap after all.", "These numbers aren't settled, and are only for information. With the Fermi level at the valence-band top, the formation energy came out at 3.81 eV at a charge of +4 and 1.42 eV at +2.", "With the Fermi level at the valence-band top, the formation energy is 6.25 eV at a charge of −2. By these runs that charge is never stable, and in a larger cell the defect may not keep it.", "Elemental Mn is taken as antiferromagnetic, body-centred cubic δ-Mn. That came out below α-Mn, the real form at room temperature, in the collinear magnetic orders that we calculated.", "At a charge of +1, where it isn't stable, the last carriers may be the band's own, which only so small a cell holds near the defect. Only the nearest neighbours are listed, so longer bonds may be left out."]}, "run_times": {"this_property": ["Our DFT code, r²SCAN single point, 2 runs (4 atoms): 5 s (108 k-points) and 9 s (392 k-points) on 4 vCPUs (AMD EPYC).", "Our DFT code, r²SCAN single point with band energies, 2 runs (4 atoms, 108 k-points): 5 s (bands at 3 k-points) and 8 s (bands at 68 k-points) on 4 vCPUs (AMD EPYC).", "Our DFT code, HSE06 single point (4 atoms, 196 k-points): 12 s on 16 vCPUs (AMD EPYC).", "Our DFT code, r²SCAN single point with band energies (4 atoms, 196 k-points, bands at 4 k-points): 5 s on 4 vCPUs (AMD EPYC 9R45).", "Our DFT code, r²SCAN DFPT Γ-point phonons, permittivity and Born charges with their ground state (4 atoms, 256 k-points, 864-point k-mesh for the density and further k-points of its own for the field's response): 62 s on 4 vCPUs (Intel Xeon 6975P-C).", "pydefect, finite-size charge corrections, 56 runs: 2 to 3 s each on 4 vCPUs (AMD EPYC), summing to 2.4 min.", "Its runs, timed or not, include those on the perfect crystal, and any on an element, but not those behind its hull of competing phases."]}}